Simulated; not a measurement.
{"formula": "Ba2Fe6O11", "space_group": "Pnnm", "property": "band gap and magnetic moments under pressure", "method": {"name": "r²SCAN+U (U = 2.5 eV on Fe), from cells of slightly less and more volume with the shape and atoms relaxed, at 0 K", "program": "dft", "known_error": "In our tests of r²SCAN on nine mostly stiff crystals without moments, the gap's dE/d ln V was on average 1.0 eV from the measured one and its dE/dP 7 meV per GPa, though a soft crystal's error per GPa can be many times that, and those tests say nothing of a magnet's slopes."}, "notes": ["The remaining notes are on the crystal's structure and ground state.", "In our tests on oxides, the gap in r²SCAN with a U missed measured ones by 0.5 eV on average, and was about as often too wide as too narrow.", "r²SCAN+U can choose the wrong magnetic order, or give one to a crystal that really has none."], "caution": "Some of these results are doubtful; see the notes after them.", "structure": {"cell": {"a": 5.193, "b": 23.08, "c": 8.928}, "sites": [["Ba", "4g", 0.0318, 0.1541, 0], ["Ba", "4g", 0.3891, 0.6402, 0], ["Fe", "2a", 0, 0, 0], ["Fe", "2c", 0, 0.5, 0], ["Fe", "4e", 0, 0, 0.3317], ["Fe", "8h", 0.0082, 0.4265, 0.3222], ["Fe", "8h", 0.1145, 0.2858, 0.2062], ["O", "4g", 0.0621, 0.2962, 0], ["O", "4g", 0.3232, 0.0546, 0], ["O", "4g", 0.33, 0.455, 0], ["O", "8h", 0.0115, 0.6537, 0.3202], ["O", "8h", 0.0291, 0.7856, 0.2621], ["O", "8h", 0.1457, 0.9496, 0.1632], ["O", "8h", 0.1797, 0.5487, 0.1579]], "relaxed_in": "r²SCAN+U (U = 2.5 eV on Fe)", "starting_structure": "a calculated one from the Materials Project"}, "values": {"gap_slope_with_pressure_meV_per_GPa": -7.1, "gap_slope_with_log_volume_eV": 0.7, "least_direct_gap_slope_with_log_volume_eV": 0.84, "log_moment_slope_with_log_volume": 0.09, "hydrostatic_bulk_modulus_GPa": 97.7}, "ground_state": {"method": "r²SCAN+U", "program": "dft", "energy_above_hull_meV_per_atom": 10, "band_gap_eV": 2.2, "magnetic_order": "antiferromagnetic"}, "notes_on_the_results": {"notes": ["With 2% less and more volume (steps of 0.02 in ln V), and the shape and atoms relaxed, in the same magnetic order, the pressure changes by +2.05 and −1.86 GPa, which is a bulk modulus of 97.7 GPa. Each 1% of volume changes a by 0.26%, b by 0.49% and c by 0.25%.", "The r²SCAN+U gap changes by −16 meV when squeezed and by +12 meV when stretched, so dE/d ln V is 0.70 eV and dE/dP is −7.1 meV per GPa.", "The least direct gap changes by −19 meV when squeezed and by +15 meV when stretched, so its dE/d ln V is 0.84 eV and its dE/dP is −8.6 meV per GPa.", "The integral of the spin density's size, which is 1.38 μB per atom, changes by −0.19% when squeezed and by +0.18% when stretched, so d ln m/d ln V is 0.09.", "A slope of under 1 eV in the volume is within the method's error, so even its sign is unsure.", "The remaining notes are on the crystal's structure and ground state.", "A non-collinear magnetic order, of which none was calculated, is likely to be lower.", "In its magnetic order, a distortion shifts atoms by up to 0.03 Å, which is averaged out in the structure that is given."]}, "run_times": {"this_property": ["r²SCAN+U relaxation in a fixed cell, 6 runs (76 atoms, 48 k-points, spin-polarised): from 4.5 min (4 steps) to 11 min (6 steps) on 16 vCPUs, summing to 52 min.", "r²SCAN+U single point with band energies, 3 runs (76 atoms, 48 k-points, spin-polarised): from 2.7 min (bands at 25 k-points) to 5.4 min (bands at 28 k-points) on 16 vCPUs, summing to 12 min.", "Together these used 17 vCPU-hours."]}}